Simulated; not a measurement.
{"formula": "Tm2ZnS4", "space_group": "Pnma", "property": "relaxed structure and ground state", "method": {"name": "vdW-DF-cx", "program": "VASP 6.6.1", "in_general": "The crystal is relaxed with density functional theory in VASP, a plane-wave PAW code, using vdW-DF-cx, a nonlocal van der Waals functional, with spin. DFT starts from a learned potential's guess (PET-MAD or PET-OMat) where that lies near the starting structure, and from the starting structure too where the guess goes far. A few collinear magnetic orders are tried wherever a moment survives, and the relaxation keeps the starting symmetry unless such an order lowers it. All this is at 0 K, for perfectly ordered crystals, without zero-point energy, spin–orbit coupling or a Hubbard U. VASP gives the energies, forces and stresses, and our own optimiser moves the atoms and the cell, with the stress corrected for the finite cutoff.", "caveats": ["Tm's empty 4f level may really lie below the conduction band, and narrow the gap.", "Holding 4f in the core can leave false steps in formation energy against La and Lu, which keep it in the valence. We haven't measured them in vdW-DF-cx. A frozen 4f shell overstates the lanthanides' contraction. In our r²SCAN tests against measured cells, insulators' volumes were typically 2% too large with Pr or Nd and 1 to 2% too small with Dy to Tm, against 0.5% too large with Y, La or Lu.", "Our PAW files hold the 4f electrons of Tm in the core, as those of a trivalent ion, so its 4f moments and levels are left out unless a method treats that shell by name."]}, "notes": ["Tm is calculated as trivalent, with its 4f electrons held in the core, so their moment and levels are left out."], "structure": {"cell": {"a": 13.219, "b": 7.703, "c": 6.232}, "sites": [["Tm", "4a", 0, 0, 0], ["Tm", "4c", 0.2351, 0.25, 0.4955], ["Zn", "4c", 0.4082, 0.25, 0.9085], ["S", "4c", 0.0719, 0.25, 0.7454], ["S", "4c", 0.4102, 0.25, 0.2738], ["S", "8d", 0.1692, 0.5103, 0.241]], "relaxed_in": "vdW-DF-cx", "starting_structure": "a measured one from the Crystallography Open Database", "before_relaxation": {"space_group": "Pnma", "cell": {"a": 13.308, "b": 7.769, "c": 6.285}, "sites": [["Tm", "4a", 0, 0, 0], ["Tm", "4c", 0.2335, 0.25, 0.4944], ["Zn", "4c", 0.4074, 0.25, 0.9141], ["S", "4c", 0.0703, 0.25, 0.745], ["S", "4c", 0.41, 0.25, 0.279], ["S", "8d", 0.1682, 0.5129, 0.2421]]}}, "values": {"volume_Å3_per_atom": 22.66, "density_g_per_cm3": 5.56, "formation_energy_eV_per_atom": -1.764, "band_gap_eV": 2.26, "least_direct_gap_eV": 2.26, "magnetic_order_without_4f_moments": "none"}, "measured": ["Measured at an unlisted temperature: a = 13.308 Å, b = 7.769 Å and c = 6.285 Å (Lemoine et al., Acta Crystallographica C, 1990; COD 9007748). The relaxed volume is 2.3% smaller. In the measured cell, the relaxed fractional coordinates put every atom within 0.04 Å of its measured place."], "notes_on_the_results": {"notes": ["Relaxed Tm₂ZnS₄: space group Pnma, 28 atoms in the primitive cell, 22.66 Å³ per atom, 5.56 g/cm³", "Neighbours: Tm1 has 6 S (4 at 2.67 and 2 at 2.69 Å) [TmS₆ octahedron, angles 84 to 96°]. Tm2 has 6 S (1 at 2.66, 3 at 2.70 and 2 at 2.71 Å) [TmS₆ octahedron, angles 84 to 96°]. Zn has 4 S (1 at 2.28, 2 at 2.35 and 1 at 2.37 Å) [ZnS₄ tetrahedron, angles 103 to 117°]. S1 has 1 Zn at 2.37 Å and 3 Tm (1 at 2.66 and 2 at 2.67 Å). S2 has 1 Zn at 2.28 Å and 3 Tm (2 at 2.67 and 1 at 2.70 Å). S3 has 1 Zn at 2.35 Å and 3 Tm (1 at 2.69, 1 at 2.70 and 1 at 2.71 Å). The shortest Tm–Zn distance is 3.42 Å and Tm–Tm 3.85 Å.", "Formation energy: −1.764 eV per atom, from hcp Tm (space group P6_3/mmc), hcp Zn (space group P6_3/mmc) and orthorhombic S₈ (space group Fddd).", "Holding 4f in the core can leave false steps in formation energy against La and Lu, which keep it in the valence. We haven't measured them in vdW-DF-cx. A frozen 4f shell overstates the lanthanides' contraction. In our r²SCAN tests against measured cells, insulators' volumes were typically 2% too large with Pr or Nd and 1 to 2% too small with Dy to Tm, against 0.5% too large with Y, La or Lu. Tm's empty 4f level may really lie below the conduction band, and narrow the gap.", "Magnetism: no moments survive from a start with parallel spins. Tm's 4f moment is left out, since its 4f electrons are held in the core.", "Band gap (vdW-DF-cx): 2.26 eV, direct, at Γ."]}, "run_times": {"this_calculation": ["The learned potential PET-OMat, first guess at the structure, which DFT may not use (28 atoms): 7 s on 4 vCPUs (Intel Xeon).", "VASP, vdW-DF-cx single point, 2 runs (28 atoms): 2.2 min (8 k-points, spin-polarised, light settings) and 3.4 min (36 k-points) on 32 vCPUs.", "The learned potential PET-OMat, finite-difference Hessian to precondition DFT's relaxation (28 atoms): 9 s on 4 vCPUs (Intel Xeon).", "VASP, vdW-DF-cx relaxation (28 atoms, 8 k-points, 3 steps): 3.0 min on 32 vCPUs (Intel Xeon).", "VASP, vdW-DF-cx single point with band energies (28 atoms, 18 k-points, bands at 40 k-points): 4.6 min on 32 vCPUs (AMD EPYC).", "Together these used 7.0 vCPU-hours."]}}